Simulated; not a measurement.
{"formula": "InGa5", "space_group": "Cmmm", "property": "optical response and colour of a metal", "method": {"name": "r²SCAN", "program": "dft", "known_error": "In our tests on 21 metals, its reflectance near 633 nm missed the measured one by 4 percentage points in the median, but by 19 to 28 in copper, TiN and AuAl₂, and in an earlier test by 38 in VN."}, "notes": ["The spectrum is that of independent particles, without local fields or spin–orbit coupling. The free electrons' damping isn't calculated, but taken as 0.1 eV. The transitions between bands are smeared by 0.1 eV, and their lifetimes, which would smooth peaks and dips, are left out.", "A reflectance is a flat surface's at normal incidence, and the colour is that of its mirror reflection in daylight. They and ε are means over polarisations. The film is free-standing and has that mean ε, and the sunlight is AM1.5G. The sphere is far smaller than the wavelength, and a value for a range is a mean over photon energy.", "The lowest plasmon is taken as the first energy at which ε₁ rises through zero with an ε₂ under 2, or under 5 if that zero is sharp. The strongest peak of energy loss can lie far higher. Over 8 eV ε₁ often grazes zero, so the plasmon can be many eV wide, and another zero could have counted. Its energy hasn't been tested against measurement."], "structure": {"cell": {"a": 4.669, "b": 12.237, "c": 4.068}, "sites": [["In", "2a", 0, 0, 0], ["Ga", "2c", 0.5, 0, 0.5], ["Ga", "4i", 0, 0.3341, 0], ["Ga", "4j", 0, 0.1804, 0.5]], "relaxed_in": "r²SCAN", "starting_structure": "a calculated one from the Alexandria database"}, "values": {"unscreened_plasma_energy_of_free_electrons_eV": 10.89, "least_unscreened_plasma_energy_over_polarisations_eV": 10.54, "polarisation_of_plasmon_and_onset": "none, as they are those of the mean ε", "lowest_plasmon_eV": 13.06, "interband_onset_eV": null, "reflectance_percent": {"450 nm": 92, "550 nm": 92, "633 nm": 91, "650 nm": 91}, "permittivity_at_633_nm": {"ε1": -56, "ε2": 22}, "interband_ε2": {"0.5 eV": 103, "0.75 eV": 67, "1 eV": 56, "1.25 eV": 54, "1.5 eV": 40, "2 eV": 19, "3 eV": 5.0, "5 eV": 1.0}, "plasmonic_quality_−ε1/ε2_at_633_nm": 2.6, "colour_CIELAB": {"L*": 97, "a*": 0, "b*": 0, "C*": 0}, "sunlight_absorbed_by_an_opaque_piece_percent": 9, "daylight_through_a_10_nm_film_percent": 9, "width_of_hyperbolic_range_eV": 0.0, "absorption_of_a_small_sphere_in_water_um2_per_um3": {"400 to 700 nm": 2.4, "700 to 1350 nm": 0.8}, "mean_interband_ε2_from_800_to_2500_nm": 60}, "ground_state": {"method": "r²SCAN", "program": "dft", "energy_above_hull_meV_per_atom": 134, "magnetic_order": "none"}, "notes_on_the_results": {"notes": ["The free electrons' plasma energy is 10.89 eV (11.0 along a, 10.5 along b and 11.1 along c). With the transitions between bands, the lowest plasmon lies at 13.06 eV, where the mean ε₁ rises through zero and ε₂, with the free electrons' part, is 0.05.", "The mean ε₂ of the transitions between bands is already over 1 at 0.3 eV, the lowest energy that is looked at, so no onset is given. A clear window, in which it stays under 1 just above the plasmon, is looked for only where the plasmon lies under 5 eV.", "The absorption of a small sphere of it in water has no strong, clear peak between 0.5 and 5 eV, but rises to 27 μm² per μm³ by 5 eV. The sphere's plasmon needs ε₁ near −3.5 and a small ε₂."]}, "run_times": {"this_property": ["r²SCAN single point with independent-particle optics (6 atoms, 540 k-points, 270-point k-mesh for the optics, 76 bands, k·p interpolation between the k-points): 2.0 min on 4 vCPUs (AMD EPYC)."]}}